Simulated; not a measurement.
{"formula": "NiWO4", "space_group": "P2/c", "property": "the optical frequencies, with the atoms that move in each", "method": {"name": "lattice dynamics at Γ, starting from the crystal as relaxed in PBE+U (U = 6.2 eV on Ni and 6.2 eV on W)", "program": "our DFT code", "run_in": "PBE+U", "as_run": ["Our DFT code calculated the vibrations at Γ by perturbation theory in PBE+U, for the relaxed crystal, in its magnetic order."], "in_general": "The harmonic frequencies at the zone centre of the primitive cell are calculated in the ground state's own method and magnetic order, for a metal or an insulator. They leave out the longitudinal shift, anharmonicity and the rest of the zone, so they can't show that a crystal is stable. Against 15 or more crystals' measurements, r²SCAN's and HSE06's highest frequency was typically 2 or 3% off, more if soft. Our DFT code gives the force constants, or VASP the forces on displaced atoms, from which our own scripts take them. The scripts impose the crystal's symmetry and the acoustic sum rule, and find the modes."}, "notes": ["Our DFT code calculated the vibrations at Γ by perturbation theory in PBE+U, for the relaxed crystal, in its magnetic order."], "structure": {"cell": {"a": 4.685, "b": 5.751, "c": 4.985, "beta": 90.28}, "sites": [["Ni", "2e", 0, 0.1591, 0.25], ["W", "2f", 0.5, 0.678, 0.25], ["O", "4g", 0.243, 0.1251, 0.5988], ["O", "4g", 0.2841, 0.3923, 0.0669]], "relaxed_in": "PBE+U (U = 6.2 eV on Ni and 6.2 eV on W)", "starting_structure": "a measured one from the Crystallography Open Database"}, "values": {"lowest_optical_vibration_at_Γ_in_cm⁻¹": 94, "highest_vibration_at_Γ_without_the_longitudinal_shift_in_cm⁻¹": 861}, "notes_on_the_results": {"notes": ["Optical vibrations at Γ in cm⁻¹, each with the element that has the largest share of its kinetic energy: 94 (86% W), 143 (61% W), 162 (62% Ni), 173 (51% Ni), 191 (58% Ni), 200 (63% Ni), 204 (79% Ni), 204 (72% O), 210 (66% Ni), 251 (75% O), 267 (86% O), 274 (40% Ni), 287 (71% O), 294 (97% O), 312 (94% O), 318 (89% O), 335 (94% O), 350 (98% O), 362 (91% O), 404 (98% O), 424 (100% O), 433 (97% O), 488 (99% O), 490 (96% O), 524 (89% O), 526 (100% O), 634 (97% O), 635 (96% O), 667 (97% O), 709 (90% O), 735 (92% O), 826 (99% O), 861 (97% O). In a polar crystal these are the transverse frequencies.", "Each element's frequency in cm⁻¹, if one of its atoms moved in every primitive cell, all in step, with the other atoms held, as a root mean square over sites and directions: Ni 201, W 239 and O 497. The root mean square of all the frequencies at Γ, with the three acoustic ones as zero, is 425 cm⁻¹."]}, "run_times": {"this_calculation": ["Our DFT code, PBE+U DFPT Γ-point phonons with their ground state (24 atoms, 36 k-points, spin-polarised): 14 min on 16 vCPUs (AMD EPYC)."]}}